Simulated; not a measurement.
{"formula": "NaCuTiO3", "space_group": "Pnma", "property": "refractive index and optical absorption", "method": {"name": "r²SCAN by independent particles, moved to HSE06's gap, without excitons, local fields, phonons or spin–orbit coupling", "program": "dft", "known_error": "In our tests on 54 crystals with direct gaps over 1.2 eV, it missed the refractive index measured below the gap by 3% on average, while Abbe numbers were about a quarter too high, and absorption near the edge was often only half the measured."}, "notes": ["The onsets share the error of HSE06's gap. In our tests on 25 oxides of early transition metals to which it gave 2 to 4 eV, HSE06 missed the measured gap, mostly an edge of absorption, by 0.4 eV on average, and was usually too wide.", "Coordinates of k are in the reciprocal axes of the conventional cell.", "The remaining notes are on the crystal's structure and ground state.", "r²SCAN binds monovalent Cu in oxides too weakly against divalent Cu and the metal, by about 0.1 eV for each Cu atom in our test against measurement. So it makes Cu₂O unstable against CuO and Cu, though the real one is stable.", "r²SCAN puts Cu's and Ag's filled d levels too high, so such a compound's gap is typically 0.8 to 1.5 eV too narrow, and can close."], "values": {"refractive_index_at_long_wavelengths": 2.16, "electronic_permittivity": 4.65, "refractive_index_at_589_nm": 2.27, "refractive_index_at_589_nm_by_polarisation": {"along a": 2.12, "along b": 2.39, "along c": 2.28}, "birefringence_at_long_wavelengths": 0.215, "birefringence_at_589_nm": 0.277, "abbe_number": 13, "onset_of_direct_absorption_at_1_per_μm_eV": 3.26, "onset_above_band_gap_eV": 0.32, "onset_of_direct_absorption_at_10_per_μm_eV": 3.59, "direct_absorption_at_589_nm_per_μm": 0, "efficiency_of_an_ideal_solar_cell_0.5_μm_thick_by_direct_absorption_percent": 2.3}, "structure": {"cell": {"a": 12.069, "b": 2.967, "c": 8.224}, "sites": [["Na", "4c", 0.2146, 0.25, 0.1223], ["Cu", "4c", 0.0887, 0.25, 0.4736], ["Ti", "4c", 0.0392, 0.25, 0.8312], ["O", "4c", 0.0529, 0.25, 0.259], ["O", "4c", 0.1465, 0.25, 0.6788], ["O", "4c", 0.4075, 0.25, 0.4682]], "relaxed_in": "r²SCAN", "starting_structure": "a calculated one from the Open Quantum Materials Database"}, "ground_state": {"method": "r²SCAN", "program": "dft", "energy_above_hull_meV_per_atom": 47, "magnetic_order": "none"}, "notes_on_the_results": {"notes": ["Every transition is moved up by 1.13 eV, which makes the least direct gap 3.19 eV, as in HSE06. The band gap in HSE06 is 2.94 eV, and without phonons nothing is absorbed between the two.", "The transition across r²SCAN's least direct gap, at a point near k = (0.11, 0.33, 0.42), is weak: its Kane energy 2|p|²/m is 0.01 eV, as a mean over polarisations (0.01 along a, 0.02 along b and 0.00 along c). That is summed over the 2 transitions within about 0.03 eV of the lowest. The first transition at that point whose mean Kane energy is 1 eV or more lies 2.15 eV higher.", "Some polarisation reaches 1 per μm at 3.21 eV, and at 3.48 eV all of them do, a spread of 0.27 eV. By axis, it is first reached at 3.21 eV along a, 3.24 eV along b and 3.48 eV along c.", "Up to 10 eV, the mean ε₂, smoothed by 0.1 eV, has peaks of 3.8 at 4.1 eV, 5.5 at 5.3 eV, 5.9 at 6.7 eV and 4.9 at 8.7 eV.", "Sunlight (AM1.5G) offers 2.2 mA/cm² above the band gap of 2.94 eV, of which a film 500 nm thick on a mirror, with no reflection at its front, absorbs 0.9 by direct transitions. With only the radiative loss of a perfect absorber with that gap, a film's efficiency would be 2.3%."]}, "run_times": {"this_property": ["HSE06 single point with band energies (24 atoms, 32 k-points, bands at 8 k-points): 47 s on 16 vCPUs (Intel Xeon).", "r²SCAN single point with independent-particle optics (24 atoms, 60 k-points, 30-point k-mesh for the optics, 203 bands, k·p interpolation between the k-points): 1.8 min on 4 vCPUs (Intel Xeon).", "r²SCAN single point with independent-particle optics (24 atoms, 60 k-points, 1 k-point for the optics, 54 empty bands): 38 s on 4 vCPUs (Intel Xeon).", "Together these used 22 vCPU-minutes."]}}